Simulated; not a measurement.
{"formula": "Fe2RhIr", "space_group": "P4/mmm", "property": "magnetocrystalline anisotropy and orbital moments", "method": {"name": "r²SCAN with spin–orbit coupling, in the projected form, by second variation, summed by tetrahedra, without the spins' canting", "program": "dft", "known_error": "On 20 ferromagnetic metals in our tests, given their measured structures and orders, it had the measured easy direction for 16 and the anisotropy constant within a factor of two for 10, but another order can reverse its sign. r²SCAN has no unique form for spins that can tilt. On 60 random magnets with small cells, in the DFT code but with smearing, older PAW data and coarser k-meshes, the spin–orbit part in its multicollinear form, which we trust less, differed from the projected form's by a median of 21%, and had the other sign for 6."}, "notes": ["These values belong to the calculated collinear order, which may well not be the real one, and another order would have others.", "In the calculated order, spins are opposed in all of the Fe–Fe pairs at 2.98 Å and in none at 4.22 Å. The real crystal's pattern can be another.", "With so heavy an element, second variation can be a third off a self-consistent result.", "The anisotropy is for 0 K, and includes the dipolar energy. We haven't tested the orbital moments against measurements.", "The remaining notes are on the crystal's structure and ground state.", "r²SCAN puts the magnetic metals Cr, Fe and Co too low in energy beside many of their compounds, so one that has been made can seem unstable, most of all where that element is among its competing phases.", "r²SCAN can give a metal moments that are too large, or that the real one lacks, and can choose the wrong order."], "caution": "The crystal's structure or ground state is in some doubt; see the notes after the results.", "structure": {"cell": {"a": 4.22, "c": 2.985}, "sites": [["Fe", "2e", 0, 0.5, 0.5], ["Rh", "1a", 0, 0, 0], ["Ir", "1c", 0.5, 0.5, 0]], "relaxed_in": "r²SCAN", "starting_structure": "a calculated one from the Alexandria database"}, "values": {"anisotropy_constant_MJ_per_m3": 5.9, "anisotropy_energy_meV_per_magnetic_atom": 0.98, "easy_axis": "c", "direction_is_clear_of_the_k_point_error": true, "orbital_moments_μB": {"spins along c": {"Fe": 0.073}, "spins along [1 −1 0]": {"Fe": 0.075}}}, "ground_state": {"method": "r²SCAN", "program": "dft", "energy_above_hull_meV_per_atom": 6, "magnetic_order": "antiferromagnetic"}, "notes_on_the_results": {"notes": ["Spin–orbit coupling is added to the collinear state by second variation. In r²SCAN the spin moments within atomic spheres are Fe ±3.39 μB.", "The easiest direction is c. Spins along [1 −1 0] cost 0.98 meV per magnetic atom more, and along [110], the hardest, 0.98. The barrier between the first two is K = 5.90 MJ/m³, to within about 0.05 from the k-points and how they are summed.", "In meV per magnetic atom, the energy along [1 −1 0] less that along c is made of +0.96 from spin–orbit coupling in second variation with smearing, +0.02 from removing the smearing and +0.00 from the dipolar fields between the atoms (without a sample's shape). Half the change in each element's spin–orbit energy is Fe −0.03, Rh −0.44, Ir +1.41. That splits what two elements cause together equally between them, and would add up to the first part if second order were exact.", "Orbital moments are means over a site's atoms, projected on orthogonalised (Löwdin) atomic orbitals, in second variation, and positive where parallel to the atom's spin.", "The dipolar part is summed over the spin density of the run without spin–orbit coupling. It leaves out each atom's field on itself, taking an atom to be all the points that lie nearest to it.", "In its projected form, r²SCAN sees the spin density only along the direction that is being tested, so a tilt of the spins away from that direction has no exchange field. Symmetry lets the spins cant when they lie along some of these directions. The projected form leaves out the energy of that canting, which can exceed the whole anisotropy, and reverse its sign.", "The finest k-mesh has 4,000 points. The directions' energies are summed on it by tetrahedra, which have no smearing but converge more slowly with the k-mesh. The density, the spin and orbital moments and the elements' shares have a Gaussian smearing of 0.1 eV. The PAW data and the cutoff, of 627 eV, are the defaults of the DFT code.", "The remaining notes are on the crystal's structure and ground state.", "The crystal's relaxation moved far from the starting structure.", "The crystal's relaxation began in space group Cmmm with 4 atoms in the primitive cell, and ended within 0.03 Å of the higher symmetry of space group P4/mmm."]}, "run_times": {"this_property": ["r²SCAN single point (8 atoms, 500 k-points, spin-polarised): 34 s on 4 vCPUs (Intel Xeon).", "NumPy and SciPy, dipolar sum over the spin density: 4 s on 4 vCPUs (Intel Xeon).", "r²SCAN single point with force-theorem magnetic anisotropy, continued from the converged state (8 atoms, 500 k-points, 4,000-point k-mesh for the non-self-consistent bands, spin-polarised): 6.7 min on 4 vCPUs (Intel Xeon).", "Together these used 29 vCPU-minutes."]}}